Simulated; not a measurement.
{"formula": "MgVO2", "space_group": "R-3m", "property": "phonon spectrum", "method": {"name": "harmonic phonons by finite displacements in r²SCAN+U", "program": "The DFT code for the forces and phonopy 4.13 for the interpolation, with our own scripts for the force constants and sums", "known_error": "In our tests of r²SCAN on magnetic insulators, mostly with a U, the highest optical frequency at Γ, without any longitudinal shift, was typically 1% from the measured one and at worst 35% (17 crystals), and the entropy, which lacks the spins' part, up to 22% too low (4)."}, "notes": ["The force constants are from frozen waves at 12 distinct wavevectors, on a superlattice that is at least 10 Å across.", "In its magnetic state the force constants repeat in a cell 2 times the primitive one, in which modes are counted.", "The LO–TO splitting is from Born charges and ε∞ found by perturbation theory with PBEsol+U, on the crystal as relaxed in PBEsol+U, with a U of 2.4 eV on V, so the longitudinal modes and the highest frequency are less sure than the rest.", "The modes are counted in a larger cell than the crystal's primitive one, and each wave holds several of the crystal's own. So Γ, the zone's boundary and a wave that doubles the cell are here the larger cell's, and no frequency counts as the crystal's value at one of those.", "The sums over the modes are given whether or not the crystal survives to each temperature, and leave out anharmonicity, thermal expansion and the spins' part.", "An instability between the calculated wavevectors could be missed, as could a weak one to a uniform strain.", "The Debye temperature is that of a Debye spectrum with the same mean frequency, and can lie far from the usual one, which rests on the sound waves.", "The dispersion's lines are in the reciprocal axes of the conventional cell, and run from Γ up to the wave that doubles the cell in which modes are counted, so each point also has the modes that are folded onto it. A point with * is interpolated, which is least sure for the lowest branches, and can make a real mode imaginary. At ζ = 0 the longitudinal modes have their shift for that direction. The moments make some equivalent directions unlike. Each line is only one of those, and its indices don't say which.", "Wavevectors q are in the reciprocal axes of the conventional cell.", "The remaining notes are on the crystal's structure and ground state.", "In our tests on oxides, the gap in r²SCAN with a U missed measured ones by 0.5 eV on average, and was about as often too wide as too narrow.", "r²SCAN+U can choose the wrong magnetic order, or give one to a crystal that really has none."], "caution": "The crystal's structure or ground state is in some doubt; see the notes after the results.", "values": {"has_imaginary_modes": false, "highest_frequency_cm-1": 674, "dispersion_in_the_larger_cell_cm-1": {"(ζ, 0, 0)": {"ζ = 0": [0, 0, 0, 231, 263, 269, 272, 282, 292, 311, 391, 399, 413, 423, 424, 432, 434, 441, 472, 482, 527, 531, 575, 622], "ζ = 3/8*": [195, 216, 238, 249, 259, 270, 280, 302, 325, 334, 394, 401, 406, 420, 426, 434, 449, 451, 464, 479, 503, 507, 557, 575], "ζ = 3/4*": [160, 168, 228, 236, 249, 257, 264, 322, 329, 338, 376, 399, 403, 413, 426, 429, 432, 448, 477, 490, 515, 533, 543, 588], "ζ = 9/8*": [130, 141, 208, 229, 237, 254, 257, 266, 303, 329, 360, 395, 407, 410, 419, 427, 440, 449, 473, 486, 498, 559, 597, 628], "ζ = 3/2": [206, 210, 234, 263, 264, 282, 283, 284, 310, 335, 391, 398, 421, 428, 429, 441, 447, 451, 466, 487, 515, 521, 536, 548]}, "(ζ, ζ, 0)": {"ζ = 0": [0, 0, 0, 231, 265, 268, 272, 282, 292, 311, 391, 399, 413, 423, 424, 429, 433, 441, 472, 488, 527, 532, 575, 619], "ζ = 1/6*": [167, 174, 191, 198, 249, 252, 285, 289, 332, 343, 365, 375, 406, 407, 430, 430, 447, 451, 459, 477, 514, 523, 591, 600], "ζ = 1/4*": [159, 175, 218, 239, 254, 260, 278, 316, 323, 334, 374, 399, 400, 412, 431, 434, 439, 456, 464, 479, 492, 532, 557, 612], "ζ = 1/3*": [172, 190, 235, 243, 265, 271, 288, 305, 336, 370, 385, 388, 401, 420, 430, 432, 439, 447, 468, 485, 504, 513, 533, 595], "ζ = 1/2": [206, 210, 234, 263, 264, 282, 284, 284, 310, 335, 391, 398, 421, 428, 429, 441, 447, 451, 466, 487, 515, 521, 536, 548]}, "(0, 0, ζ)": {"ζ = 0": [0, 0, 0, 231, 262, 267, 272, 282, 292, 311, 391, 399, 423, 424, 428, 432, 433, 438, 461, 491, 527, 533, 575, 672], "ζ = 3/8*": [43, 44, 71, 231, 257, 261, 267, 282, 284, 319, 391, 400, 416, 418, 423, 432, 438, 440, 460, 491, 514, 543, 584, 672], "ζ = 3/4*": [87, 88, 141, 231, 242, 244, 254, 273, 283, 330, 388, 393, 402, 412, 413, 435, 439, 449, 462, 490, 504, 551, 602, 673], "ζ = 9/8*": [128, 129, 205, 215, 218, 235, 242, 265, 284, 339, 343, 391, 400, 411, 414, 438, 440, 451, 464, 483, 509, 554, 618, 674], "ζ = 3/2": [152, 154, 197, 199, 235, 237, 246, 262, 284, 311, 342, 391, 399, 410, 416, 437, 444, 449, 466, 480, 513, 554, 624, 674]}}, "density_of_states": {"bin_width_cm-1": 40, "percent_of_modes": [0, 0, 1, 2, 4, 9, 13, 6, 7, 8, 19, 12, 7, 6, 4, 2, 0]}, "mean_frequency_cm-1": 375, "mean_frequency_by_element_cm-1": {"Mg": 345, "V": 267, "O": 444}, "debye_temperature_of_the_mean_frequency_K": 720, "widest_gap_cm-1": 0, "zero_point_energy_meV_per_atom": 69.8, "vibrational_free_energy_meV_per_atom": {"50 K": 70, "100 K": 69, "200 K": 64, "298 K": 52, "600 K": -20, "1000 K": -172}, "vibrational_entropy_J_per_K_mol_atoms": {"50 K": 0.2, "100 K": 1.9, "200 K": 8.4, "298 K": 15.1, "600 K": 30.1, "1000 K": 42.2}, "isochoric_heat_capacity_J_per_K_mol_atoms": {"50 K": 0.8, "100 K": 5.0, "200 K": 14.2, "298 K": 18.9, "600 K": 23.2, "1000 K": 24.3}, "isochoric_specific_heat_at_298_K_J_per_g_K": 0.705, "mean_on_site_force_constant_N_per_m": {"Mg": 183, "V": 242, "O": 195}, "rms_displacement_along_one_axis_at_298_K_Å": {"Mg": 0.063, "V": 0.057, "O": 0.064}, "rms_displacement_along_one_axis_at_0_K_Å": {"Mg": 0.047, "V": 0.037, "O": 0.051}, "rms_displacement_by_axis_at_298_K_Å": {"Mg": {"c": 0.065, "perpendicular to c": 0.063}, "V": {"c": 0.053, "perpendicular to c": 0.058}, "O": {"c": 0.064, "perpendicular to c": 0.064}}}, "structure": {"cell": {"a": 2.988, "c": 14.989}, "sites": [["Mg", "3a", 0, 0, 0], ["V", "3b", 0, 0, 0.5], ["O", "6c", 0, 0, 0.2542]], "relaxed_in": "r²SCAN+U (U = 1 eV on V)", "starting_structure": "a calculated one from the Open Quantum Materials Database"}, "ground_state": {"method": "r²SCAN+U", "program": "dft", "energy_above_hull_meV_per_atom": 0, "magnetic_order": "antiferromagnetic"}, "notes_on_the_results": {"notes": ["At Γ the optical modes are at 231, 262, 267, 272, 282, 292, 311, 391, 399, 413, 423, 424, 428, 433, 436, 441, 478, 491, 527, 533 and 575 cm⁻¹. That is without the field of a longitudinal wave, with which the highest is 672 cm⁻¹.", "On the zone's boundary, where a wave doubles the cell, the lowest mode at each point is 149 cm⁻¹ at q = (1/4, 0, 1/4), 152 cm⁻¹ at q = (0, 0, 3/2), 176 cm⁻¹ at q = (0, 1/4, 5/4), 206 cm⁻¹ at q = (1/2, 0, 1/2) and 213 cm⁻¹ at q = (1/4, 1/4, 3/4). The softest has 58% of its kinetic energy on V, 25% on O and 17% on Mg, and moves the atoms mostly perpendicular to c. V moves furthest.", "The spectrum has no gap wider than 6 cm⁻¹.", "The forces are those of its calculated antiferromagnetic order at 0 K.", "The remaining notes are on the crystal's structure and ground state.", "The lowest calculated mixture of competing phases rests on the fitted energy of V, with which that metal's compounds are usually off by 0.1 eV for each of its atoms, and seldom by over 0.3. Alloys and other metal-rich compounds of V are left out in r²SCAN+U, and one of them might lower the mixture.", "A non-collinear magnetic order, of which none was calculated, is likely to be lower.", "In its magnetic order, a distortion strains the crystal by up to 0.5% and shifts atoms by up to 0.05 Å, which is averaged out in the structure that is given."]}, "run_times": {"this_property": ["r²SCAN+U single point, 174 runs (spin-polarised): from 8 s (16 atoms, 144 k-points) to 59 s (32 atoms, 72 k-points) on 16 vCPUs, summing to 80 min.", "PBEsol+U single point (16 atoms, 72 k-points, spin-polarised): 9 s on 4 vCPUs (AMD EPYC).", "PBEsol+U single point (16 atoms, 280 k-points, spin-polarised): 14 s on 16 vCPUs (AMD EPYC).", "PBEsol+U relaxation (16 atoms, 72 k-points, spin-polarised, 6 steps): 11 s on 16 vCPUs (AMD EPYC).", "PBEsol+U single point with band energies, 3 runs (16 atoms, 280 k-points, spin-polarised): from 11 s (bands at 15 k-points) to 24 s (bands at 215 k-points) on 16 vCPUs (AMD EPYC), summing to 48 s.", "PBEsol+U DFPT permittivity and Born charges with their ground state (16 atoms, 96 k-points, 192-point k-mesh for the field's response in a reduced basis, spin-polarised): 3.7 min on 16 vCPUs (AMD EPYC).", "phonopy, phonon spectrum and thermal properties from given force constants (8 atoms): 4 s on 4 vCPUs (AMD EPYC).", "phonopy, phonon density of states from given force constants (8 atoms): 3 s on 4 vCPUs (AMD EPYC).", "phonopy, phonon dispersion from given force constants (8 atoms): 2 s on 4 vCPUs (AMD EPYC).", "Together these used 23 vCPU-hours."]}}